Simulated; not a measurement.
{"formula": "Mg3Pd2Zn3", "space_group": "Cmcm", "property": "orbital make-up of the electronic states", "method": {"name": "r²SCAN, with Löwdin's projections of the states", "program": "our DFT code", "known_error": "In our tests on 61 crystals, our DFT code and VASP agreed within 0.05 eV on a centre and 1 point on a share nine times in ten, but another choice of orbitals often changes a share by 10 to 60% of itself, and typically moves a centre by 0.1 eV, or by 0.3 for an early metal's d and 0.7 for a metal's p."}, "notes": ["Our DFT code projects the states on free atoms' orbitals, made orthogonal by Löwdin's method, and our own script averages over energy, so counts and shares are approximate.", "A shell's centre is the mean energy of the middle 80% of its filled states, over all its element's atoms, and its marks are the means around their 10% and 90% points. Its count includes its share of the bonds, so a formally empty shell has one too.", "In our tests against measurement (in arXiv:1505.05245 and arXiv:2007.11150), r²SCAN put the d states of Zn and Cd 1.6 to 3.2 eV too high.", "Energies are from the Fermi level, and states are counted down to −12 eV, or −17 for Zn 3d. A shell may have gaps between its marks, so its centre is a mean and needn't be a level. Weight in a distant band can pull a mark far out, and the centre too.", "Densities of states are of both spins, and are converged to about 5%, except beside narrow peaks and in dips. Those at the Fermi level are averaged over about 0.1 eV, so beside a steep edge they take in its tail."], "caution": "Some of these results are doubtful; see the notes after them.", "structure": {"cell": {"a": 3.031, "b": 10.208, "c": 16.958}, "sites": [["Mg", "4c", 0, 0.1473, 0.25], ["Mg", "8f", 0, 0.4673, 0.117], ["Pd", "8f", 0, 0.2592, 0.6239], ["Zn", "4c", 0, 0.8789, 0.25], ["Zn", "8f", 0, 0.1374, 0.0145]], "relaxed_in": "r²SCAN", "starting_structure": "a calculated one from the Alexandria database"}, "values": {"filled_shells": {"Pd 4d": {"electrons_per_atom": 9.6, "centre_eV": -3.26, "lower_mark_eV": -4.5, "upper_mark_eV": -2.1}, "Zn 3d": {"electrons_per_atom": 10.0, "centre_eV": -7.48, "lower_mark_eV": -7.7, "upper_mark_eV": -7.1}}, "states_at_the_fermi_level_per_eV_per_atom": 0.36, "mean_states_per_eV_per_atom_in_ranges_from_the_fermi_level": {"−1.5 to 0 eV": 0.34, "−0.3 to 0 eV": 0.39, "0 to 0.3 eV": 0.34, "0 to 1.5 eV": 0.29}, "shares_at_the_fermi_level_percent": {"Pd 4d": 13, "Zn 3d": 1, "the rest": 87}, "states_at_the_fermi_level_per_eV_per_atom_of_its_element": {"Pd 4d": 0.18, "Zn 3d": 0.006}}, "ground_state": {"method": "r²SCAN", "program": "our DFT code", "energy_above_hull_meV_per_atom": 106, "magnetic_order": "none"}, "notes_on_the_results": {"notes": ["Within 1.5 eV of the Fermi level the density of states, per eV and atom and averaged over about 0.1 eV, is highest (0.43) at −0.30 eV. Within 1.5 eV of the Fermi level it is lowest (0.21) at the upper end of that range.", "The rest of the states lies in shells that aren't named, such as most elements' outer s, or in no orbital, as between the atoms. At the Fermi level it is so large that the named shells are a poor description. Most metals' empty p shells aren't projected on, so their neighbours' counts and shares take in part of that weight."]}, "run_times": {"this_property": ["Our DFT code, r²SCAN single point with density of states (16 atoms, 432 k-points, 2,116-point k-mesh for the density of states): 58 s on 16 vCPUs (AMD EPYC)."]}}